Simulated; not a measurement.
{"formula": "Ra2PoBr2", "space_group": "P-3m1", "property": "effective masses", "method": {"name": "r²SCAN+rVV10 without spin–orbit coupling or phonons, as the bare bands' conductivity masses, averaged over each edge's carriers at 300 K", "program": "The DFT code and BoltzTraP2 26.3.1", "known_error": "Without spin–orbit coupling, masses in compounds of Tl, Pb, Bi, Po or At can be far off, and in our tests on two lead chalcogenides were about four times the measured ones or more."}, "notes": ["A carrier's mass is the harmonic mean over directions.", "The distance to the next band is the least at one k-point, among the states within 0.1 eV of the edge.", "Spin–orbit coupling on its heavy atoms can change the masses markedly.", "Coordinates of k are in the reciprocal axes of the conventional cell.", "The remaining notes are on the crystal's structure and ground state.", "Nearly all the compounds of Po and Ra from which the hull is built are copies of like elements' compounds, so a missing competing phase is likelier than usual.", "Without spin–orbit coupling, the gap in r²SCAN+rVV10 of a compound of Pb, Bi or Po can be far wider than the real one, as it is in PbTe and Bi₂Te₃.", "With spin–orbit coupling a gap in r²SCAN+rVV10 is usually too narrow, so it needn't be nearer the real one than the gap without."], "structure": {"cell": {"a": 5.375, "c": 8.774}, "sites": [["Ra", "2d", "1/3", "2/3", 0.2331], ["Po", "1a", 0, 0, 0], ["Br", "2d", "1/3", "2/3", 0.6262]], "relaxed_in": "r²SCAN+rVV10", "starting_structure": "a guess, made by putting other elements into another crystal's structure, with its cell estimated from like compounds, by learned potentials and a fit to DFT's volumes"}, "values": {"electron_mass_mₑ": 0.24, "electron_masses_by_direction_mₑ": {"in the ab plane": 0.24, "along c": 0.26}, "electron_density_of_states_mass_mₑ": 0.24, "effective_density_of_conduction_states_at_300_K_per_cm3": 2.9e+18, "conduction_bottom_at": "Γ", "distance_to_the_next_conduction_band_eV": 0.99, "hole_mass_mₑ": 2.6, "hole_masses_by_direction_mₑ": {"in the ab plane": 1.8, "along c": 26}, "hole_density_of_states_mass_mₑ": 6.5, "effective_density_of_valence_states_at_300_K_per_cm3": 4.2e+20, "valence_top_at": "near k = (0.04, 0, 0.25)", "distance_to_the_next_valence_band_eV": 0.0}, "ground_state": {"method": "r²SCAN+rVV10", "program": "dft", "energy_above_hull_meV_per_atom": 27, "magnetic_order": "none"}, "notes_on_the_results": {"notes": ["The valence band comes within 0.02 eV of its top at Γ too."]}, "run_times": {"this_property": ["r²SCAN+rVV10 single point with band energies, 3 runs (5 atoms, 75 k-points): from 18 s (bands at 1 k-point) to 25 s (bands at 42 k-points) on 4 vCPUs (Intel Xeon), summing to 68 s.", "r²SCAN+rVV10 single point with band energies, 4 runs (5 atoms, 75 k-points): from 12 s (bands at 163 k-points) to 18 s (bands at 320 k-points) on 16 vCPUs (Intel Xeon), summing to 65 s.", "BoltzTraP2, band interpolation and Boltzmann transport (5 atoms, 4 bands, 386 irreducible k-points): 15 s on 4 vCPUs (Intel Xeon).", "Together these used 23 vCPU-minutes."]}}